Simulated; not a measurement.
{"formula": "Hg3CdS4", "space_group": "I-42m", "property": "point defect", "of": {"defect": "S on Hg's site", "site": ["Hg", "2a", 0, 0, 0]}, "method": {"name": "HSE06 supercell at one k-point, with the atoms held where r²SCAN+rVV10 left them after a search in PBEsol, and corrected for its size", "program": "VASP 6.6.1, with our DFT code for the band gap and the permittivities, and pydefect 0.10.1 for the correction", "known_error": "This sort of defect wasn't checked systematically, but donors' levels deeper than 0.1 eV were 0.3 eV from measured ones on average, and anion vacancies' 0.5 eV."}, "notes": ["Charges from +4 to 0 were calculated, in a supercell of 48 atoms whose images lie 11.0 Å apart. There, at one mean-value k-point, away from Γ, VASP relaxed 16 defect structures with PBEsol, and then, with r²SCAN+rVV10, the best at each charge that the defect held. A relaxation stops, often at its first step in the second functional, once it is predicted to gain under 4 meV more in the first or 8 meV in the second, and that gain is counted. One that runs out of steps may have up to 50 meV left. The size correction (after Kumagai and Oba) uses a static permittivity of 18.3 to 18.4 by axis, from our DFT code's perturbation theory with r²SCAN. That functional gives this crystal a direct gap of only 0.24 eV, so the permittivity is a rough one, from a coarse k-mesh that avoids the points of high symmetry. Of two sites it is on the one that is lowest at a charge of +4, by 0.04 eV in PBEsol. Its other charges were started only there, and on another site its levels may differ.", "The remaining notes are on the crystal's structure and ground state.", "The ground state's two gaps alone don't show whether spin–orbit coupling has inverted the bands."], "caution": "Some of these results are doubtful; see the notes after them.", "values": {"host_band_gap_eV": 0.82, "stable_charges": [4, 3, 2, 1, 0], "further_charges_may_be_stable": true, "transition_levels": [{"charges": "+4/+3", "above_valence_band_eV": 0.01, "below_conduction_band_eV": 0.81}, {"charges": "+3/+2", "above_valence_band_eV": 0.14, "below_conduction_band_eV": 0.68}, {"charges": "+2/+1", "above_valence_band_eV": 0.15, "below_conduction_band_eV": 0.67}, {"charges": "+1/0", "above_valence_band_eV": 0.67, "below_conduction_band_eV": 0.15}]}, "structure": {"cell": {"a": 5.883, "c": 11.767}, "sites": [["Hg", "2a", 0, 0, 0], ["Hg", "4d", 0, 0.5, 0.25], ["Cd", "2b", 0, 0, 0.5], ["S", "8i", 0.2484, 0.2484, 0.3758]], "relaxed_in": "r²SCAN+rVV10", "starting_structure": "a calculated one from the Alexandria database"}, "ground_state": {"method": "r²SCAN+rVV10", "program": "our DFT code", "energy_above_hull_meV_per_atom": 35, "magnetic_order": "none"}, "notes_on_the_results": {"notes": ["VASP then ran HSE06 on six of the defect's structures and on the perfect cell, with the atoms held. Those are the states that were stable in r²SCAN or might become so, and the hybrid hasn't tested any other charge. The valence-band top is the perfect cell's highest level, moved by r²SCAN's step from its k-point to the true top, and the gap of 0.8 eV is HSE06's by our DFT code. These values leave out spin–orbit coupling, which narrows the ground state's gap by 0.05 eV.", "As the Fermi level rises through the gap, the defect's charge goes from +4 to +3, then +2, then +1, then 0. (+4/+3) lies 0.01 eV above the valence-band top and 0.81 eV below the conduction-band bottom. (+3/+2) lies 0.14 eV above the valence-band top and 0.68 eV below the conduction-band bottom. (+2/+1) lies 0.15 eV above the valence-band top and 0.67 eV below the conduction-band bottom. (+1/0) lies 0.67 eV above the valence-band top and 0.15 eV below the conduction-band bottom. No negative state was found to be stable in the gap.", "Counting from the valence-band top, the study from r²SCAN+rVV10's energies, in the same gap, has (+2/+1) at 0.23 eV; (+1/0) at 0.62 eV.", "At a charge of +4, it has 4 S at 2.04 Å, where Hg had 4 S at 2.55 Å. At a charge of +3, with one unpaired electron and 50% of the atoms' spin on one S, it has 3 S at 2.03 to 2.07 Å, where Hg had 4 S at 2.55 Å (of which 1 S is now 2.91 Å away), and lies 0.3 Å off the site. At a charge of +2, it has 3 S at 2.02 to 2.68 Å, where Hg had 4 S at 2.55 Å (of which 1 S is now 2.80 Å away). At a charge of +1, with one unpaired electron and 42% of the atoms' spin on one S, it has 2 S at 2.02 to 2.06 Å, where Hg had 4 S at 2.55 Å (of which 2 S are now 2.96 Å away), and lies 0.7 Å off the site. At a charge of 0, it has 2 S at 2.06 to 2.10 Å, where Hg had 4 S at 2.55 Å (of which 2 S are now 2.96 to 3.20 Å away), and lies 0.9 Å off the site.", "No run was made at a negative charge, since the search stops where PBEsol shows no level of the defect's own for more electrons, so such a state isn't ruled out. That near the valence-band top, and at so high a charge, (+4/+3), (+3/+2) and (+2/+1) may not lie in the gap at all, given the error of the correction for the cell's size.", "Places off the site weren't searched at a charge of +4, and so small an ion may lie lower at one. Only the nearest neighbours are listed, so longer bonds may be left out.", "The charges +3 and +2 are stable by 0.07 eV at most, which is within this method's error, so they may not all be stable.", "The remaining notes are on the crystal's structure and ground state.", "In r²SCAN+rVV10, a gap as narrow as this crystal's is often half the real one, or less."]}, "run_times": {"this_property": ["Our DFT code, r²SCAN single point, 2 runs (8 atoms): 7 s (200 k-points) and 10 s (75 k-points) on 4 vCPUs.", "Our DFT code, r²SCAN single point with band energies, 3 runs (8 atoms): from 7 s (147 k-points, bands at 3 k-points) to 22 s (147 k-points, bands at 70 k-points) on 4 vCPUs, summing to 37 s.", "Our DFT code, HSE06 single point (8 atoms, 75 k-points): 35 s on 16 vCPUs (AMD EPYC).", "Our DFT code, HSE06 single point with band energies (8 atoms, 75 k-points, bands at 3 k-points): 58 s on 16 vCPUs (AMD EPYC).", "Our DFT code, r²SCAN DFPT permittivity and Born charges with their ground state (8 atoms, 75 k-points): 9.1 min on 4 vCPUs (AMD EPYC).", "Our DFT code, r²SCAN DFPT Γ-point phonons with their ground state (8 atoms, 75 k-points): 7.1 min on 16 vCPUs (AMD EPYC).", "pydefect, finite-size charge corrections, 27 runs: 2 to 3 s each on 4 vCPUs, summing to 58 s.", "Its runs, timed or not, include those on the perfect crystal, and the semilocal search for the defect's structures."]}}